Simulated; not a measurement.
{"formula": "Rb2Pd4U6S17", "space_group": "P4/mnc", "property": "magnetic ground state among collinear orders", "method": {"name": "r²SCAN", "program": "dft", "known_error": "On compounds of Ce, Yb and the actinides in our tests, it told rightly whether a magnet has a net moment or is an antiferromagnet in 29 of 41, and gave moments to 30 of 43 that have no magnetic order. Its competing phases and elements may have used any of our builds. Put on one zero, their energies agreed within 0.13 meV per atom in nine of ten, but about one magnetic run in fifty ended in another state."}, "notes": ["The moments are spins alone, and a site's is that within a sphere whose radius is about 0.4 of its atom's shortest bond.", "A label such as U1 counts that element's sites, in the structure's order.", "The values with spin–orbit coupling rest on a further run, with no atom moved and the spins started along c. All the others leave it out. A small change in an actinide's spin doesn't show that the coupling matters little.", "A partly filled 5f shell has several states in r²SCAN, and a calculation can end in one that is up to 0.1 eV per atom above the lowest, with another gap and another ranking of the magnetic orders.", "The moments on uranium are the spins alone, without the orbital moment, which opposes the spin and is usually as large or larger. The real moments on uranium, and their order, may be quite different, or they may vanish.", "r²SCAN puts the filled 5f levels of uranium too high and the empty ones too low, so the real gap may be much wider than r²SCAN's."], "caution": "Some of these results are doubtful; see the notes after them.", "values": {"magnetic_order": "ferromagnetic", "kind_of_order_is_decided_in_this_method": true, "net_moment_μB_per_formula_unit": 12.0, "magnetisation_T": 0.2, "site_moments_μB": {"U1": 1.89, "U2": 1.86, "S1": -0.07, "S2": -0.04, "S3": -0.04}, "with_spin_orbit": {"sizes_of_spin_moments_μB": {"U": 1.74}, "net_spin_moment_μB_per_formula_unit": 11.32}, "without_it_on_the_same_k_points": {"sizes_of_spin_moments_μB": {"U": 1.87}, "net_spin_moment_μB_per_formula_unit": 12.0}, "list_of_orders": [{"order": "parallel spins", "energy_meV_per_magnetic_atom": 0}, {"order": "spins opposed in 1/4 of the U2–U2 pairs at 3.97 Å, 1/4 of the U1–U2 pairs at 4.37 Å, half of the U2–U2 pairs at 5.61 Å and 1/4 of the U1–U2 pairs at 5.68 Å", "energy_meV_per_magnetic_atom": 3.4}, {"order": "spins opposed in none of the U2–U2 pairs at 3.97 Å, half of the U1–U2 pairs at 4.37 Å, none of the U2–U2 pairs at 5.61 Å, half of the U1–U2 pairs at 5.68 Å and none of the U1–U1 pairs at 7.35 Å", "energy_meV_per_magnetic_atom": 3.9}, {"order": "spins opposed in half of the U2–U2 pairs at 3.97 Å, half of the U1–U2 pairs at 4.37 Å, all of the U2–U2 pairs at 5.61 Å and all of the U1–U2 pairs at 5.68 Å", "energy_meV_per_magnetic_atom": 11.0}]}, "structure": {"cell": {"a": 10.39, "c": 12.869}, "sites": [["Rb", "4e", 0, 0, 0.283], ["Pd", "8h", 0.1452, 0.4307, 0], ["U", "4d", 0, 0.5, 0.25], ["U", "8h", 0.1204, 0.7584, 0], ["S", "2a", 0, 0, 0], ["S", "16i", 0.0761, 0.7079, 0.3698], ["S", "16i", 0.09, 0.2789, 0.1306]], "relaxed_in": "r²SCAN", "starting_structure": "a calculated one from the Materials Project"}, "ground_state": {"method": "r²SCAN", "program": "dft", "energy_above_hull_meV_per_atom": 0}, "notes_on_the_results": {"notes": ["By their coarse meshes of k-points, the list's energies can be several meV off.", "The pairs that S bridges at over 140° are U–S–U at 5.61 Å (180°) and 5.68 Å (162°).", "This is the lowest state found from 43 collinear starts. The list's distances and energies, per U, are from rougher runs with fewer k-points, on the structure relaxed from parallel spins. With the full k-points, and relaxed only where that promised a gain, the best other state lies 3.4 meV per U higher. The list leaves out further states, from +3.9 up.", "The ground state's band edges weren't searched for again with spin–orbit coupling, so its gap with that may be too wide."]}}